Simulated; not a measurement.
{"formula": "V2RuB2", "space_group": "Cmmm", "property": "electric field gradients and quadrupole couplings", "method": {"name": "r²SCAN", "program": "dft", "known_error": "In our tests on 74 crystals, 83 quadrupole couplings of various elements lay typically 10% from the measured ones, and within 25% four times in five, though small ones can be far off."}, "notes": ["The gradients are for atoms at rest. Vzz is the tensor's principal value of largest size. A coupling is the size of eQVzz/h, for the isotope's tabulated quadrupole moment Q (Stone, IAEA, INDC(NDS)-0833, 2021)."], "caution": "Some of these results are doubtful; see the notes after them.", "values": {"sites": {"V": {"Vzz_1e21_V_per_m2": 0.75, "asymmetry": 0.48, "isotope": "51V", "quadrupole_coupling_size_MHz": 0.947, "highest_NQR_line_MHz": 0.198}, "Ru": {"Vzz_1e21_V_per_m2": -2.9, "asymmetry": 0.88, "isotope": "101Ru", "quadrupole_coupling_size_MHz": 32.2, "highest_NQR_line_MHz": 8.69}, "B": {"Vzz_1e21_V_per_m2": -0.06, "asymmetry": 0.29, "Vzz_axis": "along c", "isotope": "11B", "quadrupole_coupling_size_MHz": 0.054, "highest_NQR_line_MHz": 0.028}}}, "structure": {"cell": {"a": 2.957, "b": 11.136, "c": 3.011}, "sites": [["V", "4i", 0, 0.1449, 0], ["Ru", "2c", 0.5, 0, 0.5], ["B", "4j", 0, 0.2932, 0.5]], "relaxed_in": "r²SCAN", "starting_structure": "a calculated one, made by putting other elements into a structure from the Materials Project or the Crystallography Open Database and relaxing it with the learned potential PET-OMat"}, "ground_state": {"method": "r²SCAN", "program": "dft", "energy_above_hull_meV_per_atom": 12, "magnetic_order": "none"}, "notes_on_the_results": {"notes": ["By Löwdin's projections, B's p orbital along the axis of Vzz holds 0.94 electrons, and the two across it 0.90 each on average. These counts move charge from anions to cations, so they compare only between sites with like neighbours, and to about 0.03 electron. In our tests an imbalance of under 0.2 electron followed the gradient poorly.", "At V and Ru, a coarser mesh of k-points may change the gradient by up to a quarter, or by 0.04 × 10²¹ V/m² where it is small.", "Where the asymmetry is near 1, Vzz's sign and axis say little."]}, "run_times": {"this_property": ["r²SCAN single point with electric field gradients (5 atoms, 8,640 k-points): 13 s on 16 vCPUs (AMD EPYC).", "r²SCAN single point with electric field gradients (5 atoms, 3,822 k-points): 21 s on 4 vCPUs (AMD EPYC).", "r²SCAN single point (5 atoms, 1,728 k-points): 9 s on 4 vCPUs (AMD EPYC).", "Together these used 5.5 vCPU-minutes."]}}